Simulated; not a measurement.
{"formula": "Ba2TeSe2", "space_group": "I4/mmm", "property": "refractive index and optical absorption", "method": {"name": "r²SCAN+rVV10 by independent particles, moved to HSE06's gap, without excitons, local fields, phonons or spin–orbit coupling", "program": "dft", "known_error": "In our tests on 54 crystals with direct gaps over 1.2 eV, it missed the refractive index measured below the gap by 3% on average, while Abbe numbers were about a quarter too high, and absorption near the edge was often only half the measured."}, "notes": ["Local fields, which are strong in a molecule or a molecular ion, would lower the index most along its bonds, and can halve the birefringence. If p, d or f levels of Te form a band edge, spin–orbit coupling mixes them, which can brighten a weak or forbidden transition, though not one that parity forbids, and can shrink the spread between polarisations.", "The onsets share the error of HSE06's gap. In our tests on 150 semiconductors to which it gave 1 to 4 eV, HSE06 missed the measured gap by 0.3 eV on average, and was up to about 1 eV too narrow in ionic ones.", "Coordinates of k are in the reciprocal axes of the conventional cell.", "The remaining notes are on the crystal's structure and ground state.", "The gap in r²SCAN+rVV10 is typically 20 to 30% too narrow, by our tests."], "caution": "Some of these results are doubtful; see the notes after them.", "values": {"refractive_index_at_long_wavelengths": 2.64, "electronic_permittivity": 6.95, "refractive_index_at_589_nm": 2.98, "refractive_index_at_589_nm_by_polarisation": {"across c": 2.46, "along c": 3.8}, "birefringence_at_long_wavelengths": 0.859, "birefringence_at_589_nm": 1.337, "abbe_number": null, "onset_of_direct_absorption_at_1_per_μm_eV": 2.54, "onset_above_band_gap_eV": 0.57, "onset_of_direct_absorption_at_10_per_μm_eV": 2.72, "direct_absorption_at_589_nm_per_μm": 0, "efficiency_of_an_ideal_solar_cell_0.5_μm_thick_by_direct_absorption_percent": 8.9}, "structure": {"cell": {"a": 4.527, "c": 16.624}, "sites": [["Ba", "4e", 0, 0, 0.3676], ["Te", "2a", 0, 0, 0], ["Se", "4e", 0, 0, 0.1709]], "relaxed_in": "r²SCAN+rVV10", "starting_structure": "a calculated one from the Alexandria database"}, "ground_state": {"method": "r²SCAN+rVV10", "program": "dft", "energy_above_hull_meV_per_atom": 30, "magnetic_order": "none"}, "notes_on_the_results": {"notes": ["Every transition is moved up by 0.46 eV, which makes the least direct gap 2.35 eV, as in HSE06. The band gap in HSE06 is 1.97 eV, and without phonons nothing is absorbed between the two.", "The transition across r²SCAN+rVV10's least direct gap, at a point near k = (0, 0, 0.33), is forbidden or nearly so: its Kane energy 2|p|²/m is under 0.01 eV. The first transition at that point whose mean Kane energy is 1 eV or more lies 1.43 eV higher.", "Some polarisation reaches 1 per μm at 2.52 eV, and at 2.67 eV all of them do, a spread of 0.14 eV. By axis, it is first reached at 2.67 eV across c and 2.52 eV along c.", "Up to 9 eV, the mean ε₂, smoothed, has peaks of 15 at 3.7 eV and 8.1 at 4.5 eV.", "The mean index rises by 0.6196 from 656 to 486 nm, for an Abbe number of 3.2, which doesn't count, since the crystal absorbs at or near those wavelengths.", "Sunlight (AM1.5G) offers 15.4 mA/cm² above the band gap of 1.97 eV, of which a film 500 nm thick on a mirror, with no reflection at its front, absorbs 5.9 by direct transitions. With only the radiative loss of a perfect absorber with that gap, a film's efficiency would be 8.9%. With so indirect a gap a real film also absorbs with a phonon's help, as silicon does, and could be far more efficient.", "Spin–orbit coupling, which is left out, narrows the least direct gap by 0.20 eV, and may move the onsets by as much."]}, "run_times": {"this_property": ["HSE06 single point with band energies (5 atoms, 75 k-points, bands at 6 k-points): 17 s on 16 vCPUs (AMD EPYC).", "r²SCAN+rVV10 single point with independent-particle optics, 2 runs (5 atoms, 100 k-points): 13 s (1 k-point for the optics, 21 empty bands) and 2.4 min (40 empty bands) on 4 vCPUs (AMD EPYC).", "Together these used 15 vCPU-minutes."]}}